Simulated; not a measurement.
{"formula": "RaGdFe2O5", "space_group": "P4/mmm", "property": "electric field gradients and quadrupole couplings", "method": {"name": "r²SCAN+U (U = 2.5 eV on Fe)", "program": "dft", "known_error": "In our tests on 74 crystals, none a known magnet or with a U, 83 quadrupole couplings lay typically 10% from the measured ones, but small ones can be far off, and in four salts with nearly degenerate d orbitals Fe's Mössbauer splittings were mostly 1.6 to 3 times too large."}, "notes": ["The gradients are for atoms at rest. Vzz is the tensor's principal value of largest size. A coupling is the size of eQVzz/h, for the isotope's tabulated quadrupole moment Q (Stone, IAEA, INDC(NDS)-0833, 2021). A site's number counts its element's sites in the structure's order.", "Spin–orbit coupling is left out, which can move the gradients at and beside Gd. In our tests it moved some heavy elements' by next to nothing, and Bi's in Bi₂Se₃ by over half.", "The gradient at Gd is less sure than the known error says: in our tests on three metals, Gd's was 0.4 to 1.6 times the measured one.", "We haven't compared a gradient at Ra with measurement, so the known error doesn't cover it.", "The gradients are those of the magnetic state, whose order, uneven filling of the orbitals or slight distortion can give a site a gradient or an asymmetry that the structure's symmetry forbids. Where it makes a site's atoms differ, the largest is given. An NQR line leaves out the hyperfine field of that order, which would split it.", "The remaining notes are on the crystal's structure and ground state.", "Nearly all the compounds of Ra from which the hull is built are copies of like elements' compounds, so a missing competing phase is likelier than usual.", "In our tests on oxides, the gap in r²SCAN with a U missed measured ones by 0.5 eV on average, and was about as often too wide as too narrow.", "r²SCAN+U can choose the wrong magnetic order, or give one to a crystal that really has none."], "caution": "The crystal's structure or ground state is in some doubt; see the notes after the results.", "structure": {"cell": {"a": 3.974, "c": 7.57}, "sites": [["Ra", "1a", 0, 0, 0], ["Gd", "1b", 0, 0, 0.5], ["Fe", "2h", 0.5, 0.5, 0.2713], ["O", "1c", 0.5, 0.5, 0], ["O", "4i", 0, 0.5, 0.3108]], "relaxed_in": "r²SCAN+U (U = 2.5 eV on Fe)", "starting_structure": "a guess, made by putting other elements into another crystal's structure, with its cell estimated from like compounds, by learned potentials and a fit to DFT's volumes"}, "values": {"sites": {"Ra": {"Vzz_1e21_V_per_m2": 21.4, "asymmetry": 0.03}, "Gd": {"Vzz_1e21_V_per_m2": 1.34, "asymmetry": 0.36, "isotope": "155Gd", "quadrupole_coupling_size_MHz": 41.1, "highest_NQR_line_MHz": 21.0}, "Fe": {"Vzz_1e21_V_per_m2": -1.08, "asymmetry": 0.3}, "O1": {"Vzz_1e21_V_per_m2": 6.82, "asymmetry": 0.01, "Vzz_axis": "along c (towards a neighbouring Fe)", "isotope": "17O", "quadrupole_coupling_size_MHz": 4.22, "highest_NQR_line_MHz": 1.27}, "O2": {"Vzz_1e21_V_per_m2": 5.12, "asymmetry": 0.14, "Vzz_axis": "at right angles to c (towards a neighbouring Fe)", "isotope": "17O", "quadrupole_coupling_size_MHz": 3.17, "highest_NQR_line_MHz": 0.946}}}, "ground_state": {"method": "r²SCAN+U", "program": "dft", "energy_above_hull_meV_per_atom": 24, "magnetic_order": "antiferromagnetic"}, "notes_on_the_results": {"notes": ["By Löwdin's projections, O1's p orbital along the axis of Vzz holds 1.64 electrons, and the two across it 1.73 each on average; O2's p orbital along the axis of Vzz holds 1.65 electrons, and the two across it 1.72 each on average. These counts move charge from anions to cations, so they compare only between sites with like neighbours, and to about 0.03 electron. In our tests an imbalance of under 0.2 electron followed the gradient poorly.", "The remaining notes are on the crystal's structure and ground state.", "The lowest calculated mixture of competing phases rests on the fitted energy of Fe, with which that metal's compounds are usually off by 0.1 eV for each of its atoms, and seldom by over 0.3. Alloys and other metal-rich compounds of Fe are left out in r²SCAN+U, and one of them might lower the mixture."]}, "run_times": {"this_property": ["r²SCAN+U single point with electric field gradients (18 atoms, 200 k-points, spin-polarised): 27 s on 16 vCPUs (Intel Xeon).", "r²SCAN+U single point (18 atoms, 200 k-points, spin-polarised): 43 s on 16 vCPUs (Intel Xeon).", "Together these used 19 vCPU-minutes."]}}